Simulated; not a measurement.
{"formula": "BiNiTeO6", "space_group": "P-31c", "property": "a calculation that gave no result", "of": {"calculation": "magnetocrystalline anisotropy", "settings": {"functional": "r2SCAN", "self-consistent": false}}, "method": {"name": "magnetocrystalline anisotropy, for the crystal as relaxed in r²SCAN+U (U = 2.4 eV on Ni)", "program": "dft"}, "notes": ["The remaining notes are on the crystal's structure and ground state.", "r²SCAN+U can choose the wrong magnetic order, or give one to a crystal that really has none."], "caution": "The crystal's structure or ground state is in some doubt; see the notes after the results.", "structure": {"cell": {"a": 5.146, "c": 9.828}, "sites": [["Bi", "2b", 0, 0, 0], ["Ni", "2c", "1/3", "2/3", 0.25], ["Te", "2d", "2/3", "1/3", 0.25], ["O", "12i", 0.0077, 0.3698, 0.6408]], "relaxed_in": "r²SCAN+U (U = 2.4 eV on Ni)", "starting_structure": "a calculated one from the Alexandria database"}, "ground_state": {"method": "r²SCAN+U", "program": "dft", "energy_above_hull_meV_per_atom": 8, "magnetic_order": "ferromagnetic"}, "notes_on_the_results": {"notes": ["The anisotropy is not settled, since the spins' response to spin–orbit coupling could not be solved.", "The remaining notes are on the crystal's structure and ground state.", "The crystal comes out as a metal with its U, which suits insulators: a U favours moments, and an order of charges or orbitals that would open a gap can be missed."]}, "run_times": {"this_calculation": ["r²SCAN single point with force-theorem magnetic anisotropy, stopped by an error (18 atoms, 196 k-points, spin-polarised): 42 s on 16 vCPUs (AMD EPYC)."]}}